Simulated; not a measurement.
{"formula": "EuSc3(BO3)4", "space_group": "C2/c", "property": "relaxed structure and formation energy", "method": {"name": "r²SCAN", "program": "dft", "known_error": "On oxides and halides in our tests, it missed measured formation enthalpies by 0.07 eV per atom and volumes by 1% on average. Its competing phases and elements may have used any of our builds. Put on one zero, their energies agreed within 0.13 meV per atom in nine of ten, but about one magnetic run in fifty ended in another state."}, "notes": ["A learned potential took the relaxation's first steps, and DFT finished it. No distortion of lower symmetry was looked for, except any that an order of spins or orbitals brings, so the crystal may be unstable against one.", "The hull is built from a list of measured and predicted phases of these elements, in the same method. Most of those were relaxed by a learned potential and then loosely by DFT, which in a few left the potential's cell as it was.", "In our tests the cohesive energies of 22 transition metals missed by 0.4 eV per atom on average, and a compound carries its elements' errors in proportion.", "A label such as Sc1 counts that element's sites, in the structure's order.", "r²SCAN puts Eu's filled 4f levels too high, which narrows the gap of a compound of divalent Eu or closes it, and its volume can be 5% too small. It also binds trivalent Eu too weakly, by about 0.6 eV for each Eu atom beyond its usual error, in our test against measurement.", "Beside the open 4f shell of trivalent Ce, Eu or Yb, the gap in r²SCAN usually opens at the 4f levels, and was 4 to 8 times too narrow in our tests on five oxides.", "r²SCAN can choose the wrong magnetic order, or give one to a crystal that really has none."], "caution": "Some of these results are doubtful; see the notes after them.", "structure": {"cell": {"a": 7.599, "b": 9.876, "c": 12.04, "beta": 105.32}, "sites": [["Eu", "4e", 0, 0.0421, 0.25], ["Sc", "4e", 0, 0.5703, 0.25], ["Sc", "8f", 0.0479, 0.2493, 0.5272], ["B", "8f", 0.2023, 0.3026, 0.2253], ["B", "8f", 0.2422, 0.0239, 0.9977], ["O", "8f", 0.065, 0.2382, 0.1465], ["O", "8f", 0.0928, 0.0869, 0.9263], ["O", "8f", 0.1171, 0.4036, 0.932], ["O", "8f", 0.1665, 0.2787, 0.7057], ["O", "8f", 0.2095, 0.4401, 0.2412], ["O", "8f", 0.2526, 0.3847, 0.5051]], "relaxed_in": "r²SCAN", "before_relaxation": {"source": "a measured one from the Crystallography Open Database", "space_group": "C2/c", "cell": {"a": 7.687, "b": 9.81, "c": 12.021, "beta": 105.38}, "sites": [["Eu", "4e", 0, 0.0315, 0.25], ["Sc", "4e", 0, 0.5709, 0.25], ["Sc", "8f", 0.0462, 0.2484, 0.5242], ["B", "8f", 0.2028, 0.3004, 0.2265], ["B", "8f", 0.2442, 0.0239, 0.999], ["O", "8f", 0.0685, 0.2296, 0.1508], ["O", "8f", 0.0945, 0.0856, 0.9286], ["O", "8f", 0.1157, 0.4022, 0.9326], ["O", "8f", 0.1593, 0.273, 0.7041], ["O", "8f", 0.2042, 0.4406, 0.2373], ["O", "8f", 0.2491, 0.3836, 0.502]]}}, "values": {"formation_energy_eV_per_atom": -3.199, "energy_above_hull_meV_per_atom": 11, "cohesive_energy_eV_per_atom": 6.86, "band_gap_eV": 0.27, "gap_is_direct": true, "least_direct_gap_eV": 0.27, "density_g_per_cm3": 3.98, "volume_Å3_per_atom": 10.89, "magnetic_order": "ferromagnetic", "kind_of_order_is_decided_in_this_method": false, "net_moment_μB_per_formula_unit": 6.0, "dimensions_of_bonding": 3, "is_polar": false, "nearest_neighbours_Å": {"B–O": 1.37, "Sc–O": 2.04, "Eu–O": 2.4}, "neighbours": {"Eu": "6 O (2 at 2.40 and 4 at 2.42 Å) [distorted EuO₆ trigonal prism; 2 more O at 3.02 Å]", "Sc1 and Sc2": "6 O at 2.04 to 2.15 Å [ScO₆ octahedron, angles 77 to 103°]", "B1 and B2": "3 O at 1.37 to 1.38 Å", "O1, O2 and O5": "1 B at 1.37 to 1.38 Å, 1 Sc at 2.04 to 2.08 Å (B–O–Sc 125 to 136°) and 1 Eu at 2.40 to 2.42 Å", "O3, O4 and O6": "1 B at 1.38 Å and 2 Sc at 2.11 to 2.15 Å"}, "shortest_distances_of_other_pairs_Å": {"Sc–Sc": 3.3, "Eu–Sc": 3.81}, "lowest_mixture_of_other_formulas": [{"formula": "ScBO3", "space_group": "R-3c", "share_of_atoms": 0.75, "formation_energy_eV_per_atom": -3.273, "structure_is_from": "the Materials Project"}, {"formula": "EuBO3", "space_group": "Cmcm", "share_of_atoms": 0.25, "formation_energy_eV_per_atom": -3.023, "structure_is_by_analogy": true}], "energy_above_that_mixture_meV_per_atom": 11}, "measured": ["Measured at 293 K: a = 7.687 Å, b = 9.810 Å, c = 12.021 Å and β = 105.38° (Kuznetsov et al., Dalton Transactions, 2021; COD 7708179). The relaxed volume is 0.3% smaller. In the measured cell, the relaxed fractional coordinates put every atom within 0.11 Å of its measured place.", "Measured: volume 10.93 Å³/atom (293 K, diffraction)."], "notes_on_the_results": {"notes": ["The lowest orders that were compared lie within 1 meV per magnetic atom of each other, so in this method the crystal would order only below about 10 K, if at all, unless other pairs of spins couple more strongly.", "In a separate calculation of its elastic constants at 0 K, a strain lowered the structure's energy, so it came out mechanically unstable. These values are for it undistorted.", "Through its 6 O, Eu shares corners with 6 Sc and 6 B. Through its 6 O, each Sc shares edges with 2 Sc, and corners with 2 Eu and 6 B. Through its 3 O, B1 shares corners with 2 Eu and 4 Sc. Through its 3 O, B2 shares corners with 1 Eu and 5 Sc.", "The formation energy is relative to distorted bcc Eu (antiferromagnetic in r²SCAN), hcp Sc (ferromagnetic in r²SCAN, unlike the real metal; the moments lower that metal by about 40 meV per Sc atom), α-rhombohedral B and O₂ molecules.", "Another structure of this formula, one built by analogy with a form of CeSc₃B₄O₁₂, in space group C2, lies 1 meV per atom below the crystal, which counts as a tie, and has nearly the same volume.", "The relaxed crystal is itself among the listed phases, and the Materials Project or the COD lists a sample in its space group.", "Its Eu has a moment of about 6 μB, which marks it as trivalent, or nearly so. The real trivalent ion has no moment in its ground state, since its orbital moment, which is left out here, cancels its spin. r²SCAN also puts its one empty majority-spin 4f level at or just above the Fermi level, which closes any real gap or makes it far too narrow.", "The magnetic order is undecided, since the lowest states are too close to rank with confidence.", "The band gap is direct, at Γ. Both edges of the gap belong to the majority spin. The valence bands are as high at a point near k = (0.14, 0, 0.17), to within 0.01 eV. Here k is in the reciprocal axes of the conventional cell."]}, "run_times": {"relaxation_and_ground_state": ["The learned potential PET-OMat, first guess at the structure, which DFT may not use (40 atoms): 64 s on 4 vCPUs (AMD EPYC).", "r²SCAN single point, 18 runs (spin-polarised): from 15 s (40 atoms, 45 k-points, light settings) to 61 s (40 atoms, 96 k-points) on 16 vCPUs (AMD EPYC), summing to 11 min.", "r²SCAN relaxation (40 atoms, 96 k-points, spin-polarised, 7 steps): 86 s on 16 vCPUs (AMD EPYC).", "r²SCAN single point with band energies, 2 runs (40 atoms, 96 k-points, spin-polarised): 41 s (bands at 18 k-points) and 67 s (bands at 103 k-points) on 16 vCPUs (AMD EPYC).", "Together these used 3.9 vCPU-hours."]}}